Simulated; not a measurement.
{"formula": "Hf2Pt2AlBi", "space_group": "I-42d", "property": "large polarons", "method": {"name": "r²SCAN, by Fröhlich's model and Feynman's solution of it, from the band masses, the Born charges and the vibrations at Γ", "program": "dft", "known_error": "In our tests on six simple semiconductors and halides, the electrons' coupling lay within 20% of the value that follows from measurements in five (listed by Devreese, arXiv:cond-mat/0004497) and was half of it in CuCl (whose measured phonon we took from memory), and holes, edges of d or f bands and compounds of Pb, Bi or Po weren't tested."}, "notes": ["Spin–orbit coupling is left out. Where an edge is made of the levels of Hf or Pt or Bi, other than s levels, it can change that carrier's mass severalfold, and the other values change with the mass.", "Masses are in electron masses, at the polar phonons' energy from each band edge, and α is the Fröhlich coupling. The model leaves out short-range forces, which can trap a carrier whatever its α.", "Here k is in the reciprocal vectors of the cell that is given.", "The remaining notes are on the crystal's structure and ground state.", "In an intermetallic compound, boride, carbide or silicide of a transition metal, the gap in r²SCAN can be too wide as well as too narrow.", "With spin–orbit coupling a gap in r²SCAN is usually too narrow, so it needn't be nearer the real one than the gap without."], "caution": "Some of these results are doubtful; see the notes after them.", "values": {"electron_frohlich_coupling": 0.259, "electron_polaron_binding_meV": 5.7, "electron_polaron_mass_m_e": 0.68, "hole_frohlich_coupling": 0.366, "hole_polaron_binding_meV": 8.0, "hole_polaron_mass_m_e": 0.97, "mean_longitudinal_polar_phonon_meV": 22}, "structure": {"cell": {"a": 6.335, "c": 12.632}, "sites": [["Hf", "8c", 0, 0, 0.245], ["Pt", "8d", 0.2301, 0.25, 0.125], ["Al", "4a", 0, 0, 0], ["Bi", "4b", 0, 0, 0.5]], "relaxed_in": "r²SCAN", "starting_structure": "a calculated one from the Open Quantum Materials Database"}, "ground_state": {"method": "r²SCAN", "program": "dft", "energy_above_hull_meV_per_atom": 0, "magnetic_order": "none"}, "notes_on_the_results": {"notes": ["ε∞ is 16.76 and ε₀ is 21.3, and 1/ε∞ − 1/ε₀, as a mean over directions, is 0.0126. The longitudinal polar modes that screen most lie between 13 and 35 meV.", "Electrons, at Γ: the conductivity mass is 0.65, and α uses ⟨√m⟩² = 0.66. Summed over the polar modes, α is 0.26, and with a mean phonon of 22 meV the length √(ħ/2mω) is 16.3 Å. The polaron is bound by 5.7 meV, and its mass is 0.68. Another valley at a point near k = (0.12, 0, 1), 0.12 eV further from the gap, is left out.", "Holes, at Γ: the conductivity mass is 0.90, and α uses ⟨√m⟩² = 1.3, over 3 bands. Summed over the polar modes, α is 0.37, and with a mean phonon of 22 meV the length √(ħ/2mω) is 11.5 Å. The polaron is bound by 8.0 meV, and its mass is 0.97. With the band's anisotropy, the coupling adds to the polaron's mass, to first order, as α = 0.42 would in a round band. By direction and band, the masses run from about 0.19 to 8.8 or more, so one mass stands for them only roughly.", "Each band within 0.12 eV of an edge is calculated out to 0.4 Å⁻¹ from it, and interpolated smoothly between the calculated directions. The conductivity mass is from the carriers' mean squared speed in those bands, by Boltzmann's weights. Their kT is set to two fifths of the phonons' energy, so that a parabolic band's current would be carried at that energy.", "For the coupling and the range of masses, a band is taken as a parabola in each direction, which understates α and the polaron's mass where it flattens further out. Where it doesn't reach the phonons' energy, the parabola is fitted where it comes nearest to that, and is rough. In the coupling, a split-off band counts by its Boltzmann factor at 300 K, or is left out if it's over 0.04 eV away and flat in some direction. A polaron's mass is the conductivity mass times the factor that Feynman's whole solution gives for the ellipsoid that best fits its band.", "With so narrow a calculated gap, ε∞ and a light band's mass can be far off, and the polarons' values with them."]}, "run_times": {"this_property": ["r²SCAN DFPT Γ-point phonons, permittivity and Born charges with their ground state (12 atoms, 5×5×5 k-mesh, further k-points of its own for the field's response): 3.2 min on 16 vCPUs (Intel Xeon).", "r²SCAN single point with band energies, 4 runs (12 atoms, 5×5×5 k-mesh): from 23 s (bands at 7 k-points) to 58 s (bands at 49 k-points) on 4 vCPUs (Intel Xeon), summing to 2.1 min.", "r²SCAN single point with band energies (12 atoms, 5×5×5 k-mesh, bands at 169 k-points): 2.5 min on 4 vCPUs (Intel Xeon).", "Together these used 70 vCPU-minutes."]}}